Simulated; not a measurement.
{"formula": "BaBiO(AsO4)", "space_group": "P-1", "property": "electronic permittivity and Born charges", "method": {"name": "HSE06 perturbation theory, with the ions held, on the structure from r²SCAN", "program": "dft", "known_error": "In our tests of HSE06 on 19 crystals without moments, the electronic permittivity was typically 2% from the measured one, and at worst 35% too low."}, "notes": ["The indices and the reflectance, at normal incidence, hold well below the gap and above the vibrations, and the polarisability is by Clausius and Mossotti's relation. A single permittivity is a mean over directions, and the single index and the reflectance follow from the mean electronic permittivity. The principal indices are listed lowest first, and the birefringence is their spread.", "Tensors have x along a and y in the plane of a and b, and a Born tensor is that of the atom at its site's listed position, with a row for each direction of the field. An element's sites are numbered in the structure's order.", "The structure's stability wasn't tested in HSE06.", "The values leave out spin–orbit coupling.", "The remaining notes are on the crystal's structure and ground state.", "With spin–orbit coupling a gap in r²SCAN is usually too narrow, so it needn't be nearer the real one than the gap without."], "caution": "Some of these results are doubtful; see the notes after them.", "structure": {"cell": {"a": 6.257, "b": 7.193, "c": 7.257, "alpha": 106.93, "beta": 103.16, "gamma": 108.85}, "sites": [["Ba", "2i", 0.1871, 0.3371, 0.1311], ["Bi", "2i", 0.3872, 0.9521, 0.7444], ["As", "2i", 0.1777, 0.3537, 0.6523], ["O", "2i", 0.0229, 0.6374, 0.2312], ["O", "2i", 0.0423, 0.178, 0.4032], ["O", "2i", 0.2746, 0.9672, 0.9954], ["O", "2i", 0.3414, 0.5939, 0.6507], ["O", "2i", 0.3867, 0.294, 0.7913]], "relaxed_in": "r²SCAN", "starting_structure": "a guess, made by putting other elements into another crystal's structure, and relaxing or resizing it with learned potentials"}, "values": {"electronic_permittivity": 3.42, "refractive_index": 1.85, "principal_refractive_indices": [1.771, 1.869, 1.908], "birefringence": 0.137, "reflectance_below_the_gap": 0.089, "electronic_polarisability_Å3_per_formula_unit": 14.7, "electronic_permittivity_tensor": [[3.3, -0.13, 0.2], [-0.13, 3.49, 0.01], [0.2, 0.01, 3.48]], "born_charges_e": [{"site": "Ba", "mean": 2.71, "tensor": [[3.07, 0.06, -0.15], [0.12, 2.53, -0.02], [-0.18, -0.01, 2.54]]}, {"site": "Bi", "mean": 3.85, "tensor": [[3.36, -0.77, 0.81], [-0.73, 4.29, 0.44], [1.06, 0.01, 3.92]]}, {"site": "As", "mean": 3.62, "tensor": [[3.16, 0.03, 0.73], [-0.19, 3.81, -0.57], [0.21, 0.36, 3.87]]}, {"site": "O1", "mean": -1.77, "tensor": [[-2.02, 0.14, 0.32], [0.19, -1.41, 0.24], [0.32, 0.04, -1.87]]}, {"site": "O2", "mean": -2.02, "tensor": [[-1.89, -0.35, -0.58], [-0.3, -1.44, -0.24], [-0.78, -0.37, -2.72]]}, {"site": "O3", "mean": -2.13, "tensor": [[-2.19, -0.01, -0.49], [-0.16, -1.3, 0], [-0.19, 0.31, -2.89]]}, {"site": "O4", "mean": -2.12, "tensor": [[-1.45, 0.14, -0.21], [0.01, -3.53, -0.22], [-0.12, -0.61, -1.38]]}, {"site": "O5", "mean": -2.15, "tensor": [[-2.02, 0.76, -0.43], [1.08, -2.95, 0.37], [-0.32, 0.27, -1.48]]}]}, "ground_state": {"method": "r²SCAN", "program": "dft", "energy_above_hull_meV_per_atom": 2, "magnetic_order": "none"}, "notes_on_the_results": {"notes": ["Those differ slightly, which adds to the error of any difference between the runs, and can by itself fail a check.", "The field's k-mesh was a little too coarse. So HSE06's response is corrected by two thirds of the change that r²SCAN shows from that mesh to a converged one, since HSE06's electronic permittivity changed by about that share in our tests. Uncorrected, the mean electronic permittivity is 3.39.", "The remaining notes are on the crystal's structure and ground state.", "Without spin–orbit coupling, a wide gap in r²SCAN of an oxide of Bi is typically within about 10% of the measured edge of absorption."]}, "run_times": {"this_property": ["HSE06 single point (16 atoms, 12 k-points): 12 s on 16 vCPUs (Intel Xeon).", "HSE06 DFPT permittivity and Born charges with their ground state (16 atoms, 12 k-points): 7.2 min on 16 vCPUs (Intel Xeon).", "r²SCAN DFPT permittivity and Born charges with their ground state (16 atoms, 12 k-points): 78 s on 16 vCPUs (Intel Xeon).", "r²SCAN DFPT permittivity and Born charges with their ground state (16 atoms, 36 k-points, further k-points of its own for the field's response): 32 s on 16 vCPUs (AMD EPYC).", "Together these used 2.5 vCPU-hours."]}}